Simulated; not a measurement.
{"material": "LaB₆ on diamond(110)", "family": "contacts to diamond", "design": {"semiconductor": "diamond", "face": "(110)", "contact": "LaB6", "termination": null}, "name": "LaB₆ on diamond(110)", "semiconductor": "diamond", "semiconductor_face": "(110)", "contact": "LaB6", "contact_structure": "relaxed from COD 2104747", "contact_space_group": "Pm-3m", "spin": "none, so any magnetic order is left out", "terminating_element": null, "segregated_element": null, "method": "Periodic cells of alternating semiconductor and contact, each with two interfaces and its own orientation of the contact, which takes the strain. The learned potential PET-MAD chose each cell's endings and arrangement. Our DFT code then relaxed all but the semiconductor's middle in r²SCAN (PAW, 480 eV). A barrier joins r²SCAN's Fermi level to the bulk's HSE06 band edges through the electrostatic potential in that middle, with spin–orbit coupling in the valence edge. It and the interface energy are means of the cell's two interfaces. The interface energy is against the bulk semiconductor and the strained contact, whose strain energy is the learned potential's, at the chemical potentials given, which are in the middle of any range that is left free, and against the pure element for any added atoms. That with no reservoir has each cell at the potentials that favour it least, of those that the two crystals allow. A relaxation has settled once its forces are under 0.12 eV/Å and the next step promises under 0.03 eV, or once they are under 0.35 eV/Å and two steps have gained under 0.03 eV.", "check_against_measurements": {"summary": "This method failed its comparison with measurements on such contacts. Against published hole barriers of 38 contacts on bare or terminated diamond, it was 0.62 eV off (root mean square), and 0.31 eV too high on average. The difference between two contacts or terminations was 0.66 eV off, which ties with the 0.67 eV of predicting none. Compounds and interface energies are unchecked. That comparison came before terminated faces were made to keep their order, and a rerun of most of those cases was no better. The calculated gap is 5.30 eV, against a measured 5.47 (as quoted by Baumann and Nemanich, Journal of Applied Physics 83, 2072, 1998). So these values are this method's, and aren't known to be a real contact's.", "properties": {}}, "notes": ["with one cell, the barrier is that of the arrangement found, and another search could give a different one", "every interface is clean and at 0 K; the search lets the outer 3 to 4 Å of each crystal mix, which for a reactive metal can take up most or all of the contact, as that may be only 11 Å thick", "the search is short and can miss the lowest arrangement, and the barriers have no image lowering or band bending", "the k-mesh is shifted to leave out the zone's centre, so states at a band's very edge aren't sampled; a negative barrier means that the Fermi level lies in the band, and its size is rough", "VASP supplied the band edges' small steps from the k-mesh to the true extrema, and the spin–orbit shift"], "electron_barrier_eV": 4.33, "hole_barrier_eV": 0.96, "hse06_band_gap_eV": 5.3, "interface_energy_J_per_m2": 3.97, "interface_energy_with_no_reservoir_J_per_m2": 4.62, "values_are": "means over the cells", "cells_without_a_result": 0, "barrier_standard_error_eV": 0.14, "barrier_standard_error_is": "from the 0.14 eV by which such a contact's cells usually scatter", "chemical_potentials_against_the_elements_eV": {"C": 0.0, "La": -2.2, "B": -0.37}, "cells": [{"contact_face": "(100)", "contact_strains_percent": [5.0, -1.0], "area_angstrom2": 53.8, "formula": "C180B60La12", "electron_barrier_eV": 4.33, "hole_barrier_eV": 0.96, "interface_energy_J_per_m2": 3.97, "k_mesh": [6, 2, 1], "largest_force_eV_per_angstrom": 0.236, "relaxation_settled": true, "thickest_mixed_layer_angstrom": 0.0, "contact_atoms": 72, "contact_atoms_over_3.6_angstrom_from_the_semiconductors": 54, "structure_from_the_learned_potential": {"lattice_angstrom": [[2.518, 3.561, 0.0], [-10.071, 7.121, 0.0], [2.588, -3.176, 34.124]], "species": ["B", "B", "B", "B", "B", "B", "B", "B", "B", "B", "B", "B", "B", "B", "B", "La", "La", "La", "B", "B", "B", "C", "C", "C", "C", "C", "C", "C", "C", "C", "C", "C", "C", "C", "C", "C", "C", "C", "C", "C", "C", "C", "C", "C", "C", "C", "C", "C", "C", "C", "C", "C", "C", "C", "C", "C", "C", "C", "C", "C", "C", "C", "C", "C", "C", "C", "C", "C", "C", "C", "C", "C", "C", "C", "C", "C", "C", "C", "C", "C", "C", "C", "C", "C", "C", "C", "C", "C", "C", "C", "C", "C", "C", "C", "C", "C", "C", "C", "C", "C", "C", "C", "C", "C", "C", "C", "C", "C", "C", "C", "C", "C", "C", "C", "C", "C", "C", "C", "C", "C", "C", "C", "C", "C", "C", "C", "C", "C", "C", "C", "C", "C", "C", "C", "C", "C", "C", "C", "C", "C", "C", "C", "C", "C", "C", "C", "C", "C", "C", "C", "C", "C", "C", "C", "C", "C", "C", "C", "C", "C", "C", "C", "C", "C", "C", "C", "C", "C", "C", "C", "C", "C", "C", "C", "C", "C", "C", "C", "C", "C", "C", "C", "C", "C", "C", "C", "C", "C", "C", "C", "C", "C", "C", "C", "C", "C", "C", "C", "C", "C", "C", "B", "B", "B", "La", "La", "La", "B", "B", "B", "B", "B", "B", "B", "B", "B", "B", "B", "B", "B", "B", "B", "B", "B", "B", "La", "La", "La", "B", "B", "B", "B", "B", "B", "B", "B", "B", "B", "B", "B", "B", "B", "B", "B", "B", "B", "La", "La", "La", "B", "B", "B"], "cartesian_positions_angstrom": [[-8.453, 7.025, -13.625], [-5.666, 8.843, -13.607], [-4.325, 7.886, -13.567], [-7.409, 8.488, -13.595], [0.978, 3.997, -13.541], [-0.773, 3.656, -13.53], [-7.692, 10.212, -13.57], [-4.084, 6.121, -13.504], [-1.817, 2.186, -13.5], [-5.112, 4.646, -13.496], [-1.018, 5.423, -13.433], [-2.354, 6.441, -13.426], [-6.598, 9.552, -12.333], [-0.001, 4.611, -12.225], [-3.422, 7.214, -12.225], [0.396, 1.658, -11.724], [-6.25, 6.772, -11.66], [-2.907, 4.146, -11.504], [-6.421, 9.682, -10.631], [0.006, 4.384, -10.459], [-3.548, 7.326, -10.469], [-6.26, 5.235, -9.508], [-0.004, 2.784, -9.479], [-1.184, 5.396, -9.467], [-7.6, 6.126, -9.466], [-2.588, 6.23, -9.465], [-4.933, 6.18, -9.455], [-1.351, 1.844, -9.46], [1.264, 1.884, -9.451], [-7.516, 9.777, -9.437], [-2.526, 2.743, -9.365], [-3.753, 5.299, -9.366], [-6.302, 8.823, -9.355], [-8.81, 8.039, -8.25], [-7.562, 7.094, -8.238], [0.016, 0.048, -8.224], [-6.297, 7.925, -8.197], [-5.02, 7.089, -8.196], [-1.257, 0.922, -8.196], [-0.012, 3.605, -8.171], [-1.262, 4.493, -8.164], [-3.759, 7.994, -8.171], [-2.506, 7.105, -8.152], [-2.504, 3.599, -8.141], [-3.765, 4.426, -8.15], [-7.557, 6.212, -6.954], [-7.543, 9.792, -6.951], [-8.806, 8.912, -6.95], [-6.29, 8.884, -6.945], [-6.289, 5.334, -6.935], [0.002, 2.679, -6.935], [-1.253, 1.791, -6.919], [-5.028, 6.219, -6.924], [-1.245, 5.362, -6.909], [-2.515, 6.222, -6.904], [-3.777, 5.326, -6.893], [-2.503, 2.688, -6.898], [-8.802, 8.014, -5.68], [-7.555, 7.111, -5.677], [0.008, 0.006, -5.679], [-6.298, 8.001, -5.68], [-5.036, 7.117, -5.664], [0.012, 3.567, -5.668], [-1.249, 0.889, -5.665], [-1.248, 4.454, -5.66], [-3.779, 8.01, -5.668], [-5.034, 3.563, -5.652], [-3.77, 4.443, -5.641], [-2.505, 3.566, -5.644], [-7.557, 6.225, -4.406], [-8.805, 8.906, -4.412], [-6.297, 8.893, -4.412], [-7.545, 9.797, -4.409], [0.005, 2.676, -4.406], [-6.295, 5.337, -4.406], [-5.035, 6.23, -4.401], [-1.251, 5.337, -4.399], [-2.514, 6.228, -4.399], [-1.251, 1.779, -4.404], [-3.774, 5.337, -4.393], [-2.512, 2.672, -4.395], [-7.553, 7.121, -3.147], [-6.294, 8.011, -3.147], [-2.518, 7.121, -3.147], [-3.777, 4.451, -3.147], [-5.036, 7.121, -3.147], [-3.777, 8.011, -3.147], [-2.518, 3.561, -3.147], [-1.259, 4.451, -3.147], [-7.553, 10.682, -3.147], [-8.812, 8.011, -3.147], [0.0, 3.561, -3.147], [-1.259, 0.89, -3.147], [-6.294, 8.902, -1.888], [-7.553, 6.231, -1.888], [-3.777, 5.341, -1.888], [-2.518, 6.231, -1.888], [-6.294, 5.341, -1.888], [-5.036, 6.231, -1.888], [-1.259, 5.341, -1.888], [-2.518, 2.67, -1.888], [-8.812, 8.902, -1.888], [-7.553, 9.792, -1.888], [-1.259, 1.78, -1.888], [0.0, 2.67, -1.888], [-7.553, 7.121, -0.629], [-6.294, 8.011, -0.629], [-2.518, 7.121, -0.629], [-3.777, 4.451, -0.629], [-5.036, 7.121, -0.629], [-3.777, 8.011, -0.629], [-2.518, 3.561, -0.629], [-1.259, 4.451, -0.629], [-7.553, 10.682, -0.629], [-8.812, 8.011, -0.629], [0.0, 3.561, -0.629], [1.259, 4.451, -0.629], [-6.294, 8.902, 0.629], [-7.553, 6.231, 0.629], [-3.777, 5.341, 0.629], [-2.518, 6.231, 0.629], [-6.294, 5.341, 0.629], [-5.036, 6.231, 0.629], [-1.259, 5.341, 0.629], [-2.518, 2.67, 0.629], [-8.812, 8.902, 0.629], [-7.553, 9.792, 0.629], [-1.259, 1.78, 0.629], [0.0, 2.67, 0.629], [-7.553, 7.121, 1.888], [-6.294, 8.011, 1.888], [-2.518, 7.121, 1.888], [-3.777, 4.451, 1.888], [-5.036, 7.121, 1.888], [-3.777, 8.011, 1.888], [-2.518, 3.561, 1.888], [-1.259, 4.451, 1.888], [-7.553, 10.682, 1.888], [-8.812, 8.011, 1.888], [0.0, 3.561, 1.888], [1.259, 4.451, 1.888], [-6.294, 8.902, 3.147], [-7.553, 6.231, 3.147], [-3.777, 5.341, 3.147], [-2.518, 6.231, 3.147], [-6.294, 5.341, 3.147], [-5.036, 6.231, 3.147], [-1.259, 5.341, 3.147], [-2.518, 2.67, 3.147], [-8.812, 8.902, 3.147], [-7.553, 9.792, 3.147], [-1.259, 1.78, 3.147], [0.0, 2.67, 3.147], [-1.263, 4.45, 4.395], [-8.807, 8.018, 4.402], [1.26, 4.457, 4.4], [-2.52, 3.56, 4.399], [0.0, 3.566, 4.394], [0.006, 0.007, 4.4], [-3.78, 4.445, 4.409], [-6.293, 8.011, 4.405], [-7.553, 7.124, 4.398], [-3.768, 8.012, 4.401], [-2.52, 7.115, 4.406], [-5.027, 7.128, 4.404], [-1.254, 1.791, 5.648], [0.004, 2.68, 5.649], [-2.514, 2.668, 5.657], [-7.549, 9.808, 5.662], [-1.259, 5.337, 5.658], [-6.296, 8.904, 5.672], [-8.81, 8.923, 5.662], [-7.553, 6.235, 5.666], [-6.281, 5.335, 5.671], [-3.782, 5.325, 5.673], [-2.523, 6.214, 5.672], [-5.029, 6.236, 5.672], [-0.001, 3.578, 6.896], [-1.258, 4.454, 6.904], [-1.264, 0.902, 6.908], [0.006, 0.066, 6.924], [-2.512, 3.544, 6.935], [-6.306, 7.994, 6.946], [-3.783, 4.379, 6.942], [-5.03, 7.134, 6.945], [-8.804, 8.057, 6.945], [-7.567, 7.137, 6.954], [-3.771, 7.993, 6.959], [-2.526, 7.086, 6.95], [-1.243, 1.782, 8.121], [-7.544, 9.867, 8.122], [-3.792, 5.263, 8.13], [-7.561, 6.189, 8.141], [-6.302, 5.391, 8.143], [-6.332, 8.935, 8.161], [-5.016, 6.196, 8.158], [-2.436, 2.648, 8.192], [1.297, 1.885, 8.188], [-2.578, 6.151, 8.192], [-0.077, 2.734, 8.2], [-1.226, 5.274, 8.242], [-0.976, 3.878, 9.213], [-7.507, 8.8, 9.312], [-3.903, 6.298, 9.328], [-0.295, 0.939, 10.301], [-3.728, 3.473, 10.368], [-7.035, 5.741, 10.46], [-0.841, 3.917, 10.972], [-7.473, 8.762, 11.029], [-4.039, 6.313, 11.039], [-0.04, 4.981, 12.241], [0.22, 3.241, 12.237], [-5.094, 7.045, 12.27], [-6.46, 8.019, 12.278], [-1.519, 2.886, 12.268], [1.594, 2.307, 12.274], [-1.766, 4.65, 12.278], [-8.203, 7.684, 12.306], [-4.835, 5.288, 12.314], [-6.728, 9.778, 12.315], [-3.35, 7.376, 12.322], [-3.098, 5.624, 12.317], [-4.111, 6.341, 13.533], [-0.76, 3.936, 13.499], [-7.468, 8.723, 13.53], [-3.676, 3.341, 14.375], [-0.341, 0.991, 14.368], [-7.048, 5.737, 14.392], [-4.118, 6.337, 15.196], [-0.748, 3.953, 15.194], [-7.474, 8.709, 15.21], [-5.12, 7.044, 16.429], [-1.751, 4.666, 16.438], [1.594, 2.293, 16.44], [-3.372, 7.384, 16.423], [-0.006, 5.006, 16.437], [-6.739, 9.757, 16.453], [-4.855, 5.283, 16.425], [-1.489, 2.908, 16.442], [-8.223, 7.658, 16.444], [-3.11, 5.626, 16.428], [0.25, 3.25, 16.436], [-6.477, 8.0, 16.452], [-4.116, 6.337, 17.649], [-0.733, 3.952, 17.684], [-7.497, 8.708, 17.69], [-3.662, 3.362, 18.49], [-0.343, 0.979, 18.548], [-7.067, 5.731, 18.486], [-4.104, 6.356, 19.303], [-0.715, 3.957, 19.381], [-7.53, 8.68, 19.379]]}, "structure_relaxed_in_r2scan": {"lattice_angstrom": [[2.518, 3.561, 0.0], [-10.071, 7.121, 0.0], [2.55, -3.115, 34.151]], "species": ["B", "B", "B", "B", "B", "B", "B", "B", "B", "B", "B", "B", "B", "B", "B", "La", "La", "La", "B", "B", "B", "C", "C", "C", "C", "C", "C", "C", "C", "C", "C", "C", "C", "C", "C", "C", "C", "C", "C", "C", "C", "C", "C", "C", "C", "C", "C", "C", "C", "C", "C", "C", "C", "C", "C", "C", "C", "C", "C", "C", "C", "C", "C", "C", "C", "C", "C", "C", "C", "C", "C", "C", "C", "C", "C", "C", "C", "C", "C", "C", "C", "C", "C", "C", "C", "C", "C", "C", "C", "C", "C", "C", "C", "C", "C", "C", "C", "C", "C", "C", "C", "C", "C", "C", "C", "C", "C", "C", "C", "C", "C", "C", "C", "C", "C", "C", "C", "C", "C", "C", "C", "C", "C", "C", "C", "C", "C", "C", "C", "C", "C", "C", "C", "C", "C", "C", "C", "C", "C", "C", "C", "C", "C", "C", "C", "C", "C", "C", "C", "C", "C", "C", "C", "C", "C", "C", "C", "C", "C", "C", "C", "C", "C", "C", "C", "C", "C", "C", "C", "C", "C", "C", "C", "C", "C", "C", "C", "C", "C", "C", "C", "C", "C", "C", "C", "C", "C", "C", "C", "C", "C", "C", "C", "C", "C", "C", "C", "C", "C", "C", "C", "B", "B", "B", "La", "La", "La", "B", "B", "B", "B", "B", "B", "B", "B", "B", "B", "B", "B", "B", "B", "B", "B", "B", "B", "La", "La", "La", "B", "B", "B", "B", "B", "B", "B", "B", "B", "B", "B", "B", "B", "B", "B", "B", "B", "B", "La", "La", "La", "B", "B", "B"], "cartesian_positions_angstrom": [[-8.428, 6.991, -13.642], [-5.642, 8.79, -13.637], [-4.306, 7.838, -13.59], [-7.39, 8.435, -13.612], [1.014, 3.964, -13.539], [-0.743, 3.612, -13.528], [-7.668, 10.184, -13.586], [-4.063, 6.068, -13.52], [-1.773, 2.161, -13.5], [-5.084, 4.608, -13.514], [-0.994, 5.39, -13.45], [-2.325, 6.39, -13.45], [-6.574, 9.51, -12.347], [0.023, 4.586, -12.216], [-3.401, 7.181, -12.229], [0.456, 1.636, -11.698], [-6.234, 6.663, -11.69], [-2.91, 4.102, -11.493], [-6.397, 9.633, -10.655], [0.041, 4.387, -10.466], [-3.565, 7.307, -10.475], [-6.278, 5.23, -9.508], [0.006, 2.789, -9.469], [-1.187, 5.391, -9.471], [-7.606, 6.121, -9.467], [-2.58, 6.226, -9.468], [-4.946, 6.182, -9.456], [-1.344, 1.837, -9.472], [1.266, 1.887, -9.432], [-7.512, 9.766, -9.426], [-2.525, 2.714, -9.33], [-3.753, 5.315, -9.352], [-6.313, 8.833, -9.351], [-8.815, 8.04, -8.238], [-7.575, 7.086, -8.241], [0.015, 0.047, -8.23], [-6.309, 7.917, -8.204], [-5.032, 7.084, -8.188], [-1.253, 0.917, -8.191], [-0.01, 3.6, -8.17], [-1.256, 4.487, -8.156], [-3.766, 7.987, -8.172], [-2.511, 7.103, -8.154], [-2.511, 3.608, -8.149], [-3.776, 4.427, -8.151], [-7.578, 6.206, -6.953], [-7.549, 9.8, -6.952], [-8.804, 8.916, -6.943], [-6.311, 8.873, -6.941], [-6.304, 5.334, -6.931], [0.007, 2.682, -6.925], [-1.251, 1.798, -6.928], [-5.037, 6.215, -6.921], [-1.252, 5.365, -6.909], [-2.52, 6.224, -6.906], [-3.783, 5.335, -6.895], [-2.505, 2.686, -6.896], [-8.81, 8.015, -5.679], [-7.566, 7.111, -5.685], [0.005, 0.005, -5.679], [-6.31, 8.003, -5.67], [-5.048, 7.12, -5.666], [0.006, 3.567, -5.664], [-1.253, 0.893, -5.669], [-1.252, 4.457, -5.655], [-3.79, 8.009, -5.666], [-5.049, 3.56, -5.652], [-3.784, 4.445, -5.649], [-2.513, 3.569, -5.647], [-7.561, 6.229, -4.414], [-8.813, 8.904, -4.411], [-6.302, 8.9, -4.409], [-7.555, 9.793, -4.414], [0.001, 2.672, -4.406], [-6.301, 5.34, -4.407], [-5.042, 6.231, -4.407], [-1.258, 5.343, -4.402], [-2.522, 6.23, -4.4], [-1.257, 1.781, -4.407], [-3.781, 5.341, -4.399], [-2.516, 2.671, -4.398], [-7.553, 7.121, -3.147], [-6.294, 8.011, -3.147], [-2.518, 7.121, -3.147], [-3.777, 4.451, -3.147], [-5.036, 7.121, -3.147], [-3.777, 8.011, -3.147], [-2.518, 3.561, -3.147], [-1.259, 4.451, -3.147], [-7.553, 10.682, -3.147], [-8.812, 8.011, -3.147], [0.0, 3.561, -3.147], [-1.259, 0.89, -3.147], [-6.294, 8.902, -1.888], [-7.553, 6.231, -1.888], [-3.777, 5.341, -1.888], [-2.518, 6.231, -1.888], [-6.294, 5.341, -1.888], [-5.036, 6.231, -1.888], [-1.259, 5.341, -1.888], [-2.518, 2.67, -1.888], [-8.812, 8.902, -1.888], [-7.553, 9.792, -1.888], [-1.259, 1.78, -1.888], [0.0, 2.67, -1.888], [-7.553, 7.121, -0.629], [-6.294, 8.011, -0.629], [-2.518, 7.121, -0.629], [-3.777, 4.451, -0.629], [-5.036, 7.121, -0.629], [-3.777, 8.011, -0.629], [-2.518, 3.561, -0.629], [-1.259, 4.451, -0.629], [-7.553, 10.682, -0.629], [-8.812, 8.011, -0.629], [0.0, 3.561, -0.629], [1.259, 4.451, -0.629], [-6.294, 8.902, 0.629], [-7.553, 6.231, 0.629], [-3.777, 5.341, 0.629], [-2.518, 6.231, 0.629], [-6.294, 5.341, 0.629], [-5.036, 6.231, 0.629], [-1.259, 5.341, 0.629], [-2.518, 2.67, 0.629], [-8.812, 8.902, 0.629], [-7.553, 9.792, 0.629], [-1.259, 1.78, 0.629], [0.0, 2.67, 0.629], [-7.553, 7.121, 1.888], [-6.294, 8.011, 1.888], [-2.518, 7.121, 1.888], [-3.777, 4.451, 1.888], [-5.036, 7.121, 1.888], [-3.777, 8.011, 1.888], [-2.518, 3.561, 1.888], [-1.259, 4.451, 1.888], [-7.553, 10.682, 1.888], [-8.812, 8.011, 1.888], [0.0, 3.561, 1.888], [1.259, 4.451, 1.888], [-6.294, 8.902, 3.147], [-7.553, 6.231, 3.147], [-3.777, 5.341, 3.147], [-2.518, 6.231, 3.147], [-6.294, 5.341, 3.147], [-5.036, 6.231, 3.147], [-1.259, 5.341, 3.147], [-2.518, 2.67, 3.147], [-8.812, 8.902, 3.147], [-7.553, 9.792, 3.147], [-1.259, 1.78, 3.147], [0.0, 2.67, 3.147], [-1.259, 4.448, 4.4], [-8.805, 8.019, 4.41], [1.263, 4.454, 4.396], [-2.519, 3.559, 4.405], [0.003, 3.564, 4.4], [0.007, 0.009, 4.401], [-3.782, 4.441, 4.406], [-6.296, 8.012, 4.412], [-7.552, 7.123, 4.411], [-3.78, 8.007, 4.412], [-2.525, 7.114, 4.412], [-5.038, 7.118, 4.411], [-1.252, 1.786, 5.645], [0.009, 2.676, 5.657], [-2.508, 2.665, 5.66], [-7.544, 9.814, 5.665], [-1.255, 5.338, 5.66], [-6.295, 8.914, 5.67], [-8.798, 8.924, 5.668], [-7.553, 6.23, 5.673], [-6.295, 5.34, 5.674], [-3.783, 5.315, 5.672], [-2.524, 6.202, 5.67], [-5.035, 6.217, 5.674], [0.01, 3.58, 6.9], [-1.249, 4.454, 6.906], [-1.249, 0.905, 6.91], [0.012, 0.074, 6.913], [-2.507, 3.541, 6.929], [-6.304, 8.0, 6.934], [-3.784, 4.363, 6.929], [-5.035, 7.137, 6.934], [-8.809, 8.06, 6.949], [-7.566, 7.157, 6.944], [-3.767, 7.973, 6.948], [-2.524, 7.067, 6.952], [-1.234, 1.799, 8.114], [-7.544, 9.857, 8.106], [-3.804, 5.269, 8.111], [-7.565, 6.172, 8.088], [-6.301, 5.399, 8.096], [-6.331, 8.945, 8.133], [-5.022, 6.186, 8.124], [-2.445, 2.647, 8.188], [1.297, 1.874, 8.192], [-2.579, 6.141, 8.197], [-0.055, 2.742, 8.202], [-1.231, 5.272, 8.247], [-0.944, 3.907, 9.239], [-7.516, 8.831, 9.321], [-3.899, 6.278, 9.326], [-0.347, 0.984, 10.295], [-3.729, 3.427, 10.362], [-7.056, 5.76, 10.465], [-0.833, 3.953, 10.989], [-7.493, 8.769, 11.031], [-4.056, 6.329, 11.034], [-0.044, 5.016, 12.275], [0.214, 3.256, 12.264], [-5.119, 7.066, 12.283], [-6.475, 8.028, 12.292], [-1.53, 2.906, 12.296], [1.578, 2.326, 12.292], [-1.781, 4.674, 12.302], [-8.226, 7.688, 12.31], [-4.859, 5.296, 12.314], [-6.741, 9.801, 12.322], [-3.368, 7.404, 12.321], [-3.113, 5.636, 12.33], [-4.125, 6.356, 13.548], [-0.772, 3.958, 13.534], [-7.486, 8.739, 13.554], [-3.7, 3.381, 14.377], [-0.352, 1.006, 14.379], [-7.069, 5.764, 14.386], [-4.134, 6.359, 15.194], [-0.761, 3.974, 15.202], [-7.491, 8.726, 15.217], [-5.137, 7.066, 16.438], [-1.768, 4.687, 16.454], [1.578, 2.313, 16.462], [-3.379, 7.414, 16.431], [-0.012, 5.037, 16.452], [-6.743, 9.787, 16.47], [-4.877, 5.292, 16.433], [-1.512, 2.917, 16.457], [-8.244, 7.664, 16.465], [-3.121, 5.642, 16.434], [0.238, 3.268, 16.454], [-6.488, 8.015, 16.468], [-4.133, 6.356, 17.664], [-0.752, 3.973, 17.709], [-7.501, 8.724, 17.724], [-3.69, 3.398, 18.493], [-0.356, 1.0, 18.561], [-7.076, 5.758, 18.504], [-4.122, 6.377, 19.302], [-0.731, 3.973, 19.38], [-7.534, 8.704, 19.395]]}}], "notes_on_the_results": {"notes": ["the search could add or remove atoms at the chemical potentials given, as if from a reservoir, and the interface energy includes what that gained; had the two crystals been their only source, with pure elements left over, the same cells would give 4.62 J/m², or less if those elements reacted in turn"]}, "run_times": ["structure search with the learned potential PET-MAD, 2 runs (121 to 252 atoms): 951 to 1,382 s each on 16 vCPUs (AMD EPYC).", "r²SCAN relaxation in our DFT code (252 atoms): 735 s on 16 vCPUs (Intel Xeon).", "r²SCAN single point in our DFT code (252 atoms): 422 s on 16 vCPUs (Intel Xeon)."]}